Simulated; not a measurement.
{"formula": "Cs7Cd3Br13", "space_group": "I4/mcm", "property": "orbital make-up of the electronic states", "method": {"name": "r²SCAN+rVV10, with Löwdin's projections of the states", "program": "our DFT code", "known_error": "In our tests on 61 crystals, our DFT code and VASP agreed within 0.05 eV on a centre and 1 point on a share nine times in ten, but another choice of orbitals often changes a share by 10 to 60% of itself, and typically moves a centre by 0.1 eV, or by 0.3 for an early metal's d and 0.7 for a metal's p."}, "notes": ["Our DFT code projects the states on free atoms' orbitals, made orthogonal by Löwdin's method, and our own script averages over energy, so counts and shares are approximate.", "A shell's centre is the mean energy of the middle 80% of its filled states, over all its element's atoms, and its marks are the means around their 10% and 90% points. Its count includes its share of the bonds, so a formally empty shell has one too.", "In our tests against measurement (in arXiv:1505.05245 and arXiv:2007.11150), r²SCAN put the d states of Zn and Cd 1.6 to 3.2 eV too high.", "Energies are from the valence-band top, and states are counted down to −17 eV. A shell may have gaps between its marks, so its centre is a mean and needn't be a level. Weight in a distant band can pull a mark far out, and the centre too.", "The shares of the highest filled and the lowest empty state are means over any states that are degenerate with them. Those within 0.3 eV can differ, since a flatter band nearby can outweigh that state.", "The empty d shell of Cs isn't projected on, so the other atoms' shares take in part of that weight.", "These states are calculated without spin–orbit coupling, which would split Br 4p and Cs 5p.", "The remaining notes are on the crystal's structure and ground state.", "The gap of a halide in r²SCAN+rVV10 is typically 25 to 35% too narrow, by our tests."], "caution": "Some of these results are doubtful; see the notes after them.", "values": {"filled_shells": {"Cs 5p": {"electrons_per_atom": 6.0, "centre_eV": -6.56, "lower_mark_eV": -7.1, "upper_mark_eV": -6.4}, "Cd 4d": {"electrons_per_atom": 10.0, "centre_eV": -7.06, "lower_mark_eV": -7.3, "upper_mark_eV": -6.6}, "Br 4p": {"electrons_per_atom": 5.7, "centre_eV": -1.0, "lower_mark_eV": -2.4, "upper_mark_eV": -0.2}}, "shares_within_0.3_eV_of_the_valence_band_top_percent": {"Br 4p": 97, "Cd 4d": 1, "the rest": 2}, "shares_within_0.3_eV_of_the_conduction_band_bottom_percent": {"Br 4p": 21, "the rest": 79}, "shares_of_the_highest_filled_state_percent": {"Br 4p": 93, "Cd 4d": 5, "the rest": 1}, "shares_of_the_lowest_empty_state_percent": {"Br 4p": 16, "the rest": 84}}, "structure": {"cell": {"a": 17.774, "c": 11.175}, "sites": [["Cs", "4b", 0, 0.5, 0.25], ["Cs", "8h", 0.2129, 0.7129, 0], ["Cs", "16j", 0.202, 0, 0.25], ["Cd", "4c", 0, 0, 0], ["Cd", "8h", 0.3727, 0.8727, 0], ["Br", "4a", 0, 0, 0.25], ["Br", "16k", 0.0151, 0.6586, 0], ["Br", "16k", 0.1121, 0.8898, 0], ["Br", "16l", 0.1744, 0.6744, 0.2955]], "relaxed_in": "r²SCAN+rVV10", "starting_structure": "a calculated one from the Materials Project"}, "ground_state": {"method": "r²SCAN+rVV10", "program": "our DFT code", "energy_above_hull_meV_per_atom": 9, "magnetic_order": "none"}, "notes_on_the_results": {"notes": ["The highest energy at which Cs 5p holds most of the states is −6.36 eV, and the next band begins 2.80 eV above that.", "The rest of the states lies in shells that aren't named, such as most elements' outer s, or in no orbital, as between the atoms. At the conduction-band bottom it is so large that the named shells are a poor description. Most metals' empty p shells aren't projected on, so their neighbours' counts and shares take in part of that weight."]}, "run_times": {"this_property": ["Our DFT code, r²SCAN+rVV10 single point with density of states (46 atoms, 3×3×3 k-mesh, 6×6×6 k-mesh for the density of states): 4.7 min on 16 vCPUs (Intel Xeon)."]}}